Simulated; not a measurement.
{"material": "amorphous SiO₂/largely crystalline HfO₂ with an oxide layer of 75% V and 25% Y", "family": "dipole layers between amorphous silica and largely crystalline hafnia", "design": {"dopant": "V", "codopant": "Y", "share": 25}, "added_cations_1e14_per_cm2": {"V": 5.44, "Y": 1.81}, "method": "Learned potentials made this structure. NEP89 quenched the two films, and PET-MAD relaxed them, and then, with every mass set to 25 u, melted the middle of the stack at 5000 K, held it at 3200 K for 4.5 ps, cooled it to 1400 K in 9 ps and then to 100 K, and relaxed it. r²SCAN at 500 eV (PAW, Γ point, dipole correction) then relaxed it for up to 12 steps, towards 0.12 eV/Å. Atoms tagged 0 stayed where the potentials put them, and those tagged 2 moved as one body. The undoped stacks' and crystalline oxides' values were calculated beforehand in the DFT code, with the same PAW files. A threshold shift is the vacuum step of a blank, which is the same stack with a layer of HfO₂, less this stack's.", "check_against_measurements": "This method missed its check: for six elements, differences between mean shifts were 0.32 V off, where 0.25 was allowed and predicting no change gives 0.44. That supports a large change's direction, and not its size. The other quantities are unchecked. No measured shift was compared for V. Measured with Y alone, in other stacks: −0.14 V for 0.1 nm of its oxide, and −0.22 V for 0.7 nm (Zheng et al., IEEE Transactions on Electron Devices, 2022).", "limits": "There is no silicon channel, gate metal or fixed charge, and the layer was put at the interface by hand. The potentials have no explicit long-range electrostatics. PET-MAD's energies favour large dipoles more than r²SCAN's do, so it probably exaggerates differences between layers. The slab's free faces can set its gap. The melt's height is fixed by an assumed volume for each oxide, which the added thickness mostly repeats.", "note": "This is one small glass. Its step scatters from glass to glass by 0.6 to 1.2 V, depending on the layer, so only the mean of many is a prediction. A state's shares are as the DFT code divides it among the atoms, and another division would give other shares.", "zero_of_the_shifts": "The blank only adds HfO₂ to HfO₂, which should shift nothing, yet its vacuum step lies 0.26 ± 0.05 V from that of the stack with no layer, for an unknown cause. So the zero of these shifts is unsure by about that much, and those from the blank were mostly more negative than the measured ones.", "threshold_shift_of_all_cells_V": {"mean": -0.318, "standard_error": 0.074, "cells": 126, "mean_from_the_stack_with_no_layer": -0.05}, "r2SCAN": {"vacuum_step_hafnia_less_silica_eV": -1.851, "slab_gap_eV": 2.301, "highest_filled_state_shares": {"O": 0.94, "Si": 0.04, "Hf": 0.0, "V": 0.01, "Y": 0.01}, "lowest_empty_state_shares": {"O": 0.25, "Si": 0.01, "Hf": 0.01, "V": 0.74, "Y": 0.0}, "threshold_shift_V": 0.226, "largest_force_left_eV_per_angstrom": 0.086, "dopants": {"V": {"effective_coordination_number": 3.84, "oxygen_bond_angstrom": 1.734, "share_of_its_oxygens_on_Si": 0.22, "share_of_its_oxygens_on_Hf": 0.39}, "Y": {"effective_coordination_number": 5.68, "oxygen_bond_angstrom": 2.296, "share_of_its_oxygens_on_Si": 0.31, "share_of_its_oxygens_on_Hf": 0.23}}, "Si_O_Si_bridges": 44, "oxygens_on_one_Si": 8, "O_O_bonds": 0}, "structure_from_the_learned_potentials": {"cell_angstrom": [10.5, 10.5, 30.0], "elements": "O Si O O O O O O O O O O O Si Si Si O O Si Si O O O O Si Si O Si Si O Si O Si O O O O Si O Si Si O O O Si O O O O O Si O O O O O O O Si O Si O Si O O Si Si Si Si O O O O Hf O O O Hf O O O Hf O O Hf O O Hf Hf O O Hf O O O O Hf O O O O Hf Hf O Hf O Hf Hf O Hf O O O Hf O O Hf O O Hf O O O Hf Hf O Hf O O O O Hf Hf O O Hf O O O O O Hf O O V O O O V O O V Y Y O V O V O O O O O O O V O O O O", "tags": "10011000111011110011001000001110011011000111110101101001111000011100110012112122211122112221111112212122222121121222112122112111221221122111222111111111111111111111111111", "positions_angstrom": [[2.214, 0.66, 14.444], [8.002, 7.991, 6.145], [7.133, 3.147, 7.516], [7.95, 6.525, 9.599], [1.0, 6.95, 10.565], [8.863, 3.274, 5.608], [6.727, 7.056, 5.759], [1.797, 2.548, 8.595], [9.872, 8.098, 12.505], [5.123, 9.53, 10.82], [3.201, 8.0, 9.854], [3.029, 1.208, 6.681], [8.531, 9.993, 14.214], [3.231, 0.888, 13.184], [7.386, 2.289, 11.427], [5.083, 8.958, 12.355], [7.755, 9.486, 5.484], [6.931, 1.698, 5.26], [4.585, 5.84, 11.811], [0.862, 0.542, 11.586], [6.109, 5.636, 7.892], [7.339, 0.576, 7.62], [0.142, 3.878, 10.256], [2.779, 5.827, 8.497], [5.842, 5.8, 6.304], [6.678, 1.872, 8.387], [9.803, 2.257, 8.064], [6.895, 0.259, 6.061], [4.533, 8.808, 9.491], [9.707, 5.497, 12.546], [9.942, 4.09, 11.733], [10.271, 7.116, 8.276], [10.006, 3.238, 6.746], [10.405, 0.706, 12.88], [4.814, 4.798, 13.043], [5.298, 10.439, 6.063], [5.748, 5.644, 10.653], [5.249, 3.264, 13.447], [10.113, 4.796, 7.192], [2.876, 5.554, 6.897], [8.895, 7.682, 8.935], [7.088, 1.986, 9.894], [6.052, 2.772, 12.141], [2.313, 1.184, 11.894], [0.136, 8.243, 11.127], [7.921, 0.932, 12.102], [8.03, 8.326, 7.73], [3.163, 5.613, 11.073], [1.516, 6.285, 6.312], [9.704, 8.993, 16.364], [8.89, 0.829, 13.393], [4.183, 9.732, 8.229], [3.999, 2.242, 13.564], [0.881, 2.665, 6.096], [4.234, 6.1, 6.174], [9.449, 8.663, 10.059], [4.043, 10.0, 13.038], [1.147, 9.507, 11.213], [2.464, 6.57, 9.948], [3.01, 3.944, 6.704], [10.464, 6.344, 6.853], [6.355, 4.455, 5.489], [4.367, 0.51, 7.267], [8.478, 3.452, 11.543], [0.177, 1.277, 10.324], [6.354, 6.351, 9.318], [2.219, 2.569, 7.015], [7.271, 3.165, 5.904], [0.344, 2.524, 9.332], [5.693, 7.79, 9.07], [9.401, 7.14, 5.846], [5.075, 1.674, 8.169], [7.463, 9.855, 20.837], [9.201, 10.063, 24.313], [5.688, 9.507, 19.026], [0.363, 9.843, 20.719], [5.701, 8.599, 22.919], [9.216, 5.696, 20.607], [2.201, 0.822, 22.733], [2.202, 3.347, 22.921], [7.452, 0.856, 24.688], [7.375, 8.31, 19.477], [7.528, 1.959, 20.982], [7.689, 5.016, 14.592], [7.45, 7.481, 23.209], [3.95, 6.107, 24.68], [3.96, 4.679, 20.933], [2.115, 0.428, 20.516], [2.202, 10.064, 24.314], [3.952, 8.915, 24.74], [9.199, 0.816, 22.73], [5.776, 0.543, 20.454], [2.303, 4.182, 19.184], [0.615, 0.763, 16.665], [0.491, 4.625, 20.888], [7.388, 7.17, 21.117], [7.502, 3.18, 19.201], [3.952, 0.857, 24.684], [2.202, 8.597, 22.922], [1.809, 8.775, 15.798], [5.702, 6.073, 22.728], [2.25, 5.707, 20.675], [3.951, 2.232, 23.213], [9.201, 3.342, 22.924], [5.701, 4.816, 24.309], [7.448, 3.666, 24.739], [3.95, 7.483, 23.211], [0.496, 3.124, 19.481], [7.45, 8.915, 24.736], [9.242, 0.317, 17.275], [4.081, 2.024, 20.695], [0.453, 3.664, 24.739], [7.472, 4.652, 20.726], [5.702, 10.065, 24.313], [9.203, 8.594, 22.921], [0.449, 6.105, 24.689], [9.174, 0.504, 20.624], [4.004, 7.227, 21.126], [9.205, 6.066, 22.728], [3.967, 8.404, 19.501], [2.196, 6.071, 22.73], [3.952, 3.666, 24.739], [0.488, 7.144, 21.048], [0.542, 8.188, 19.343], [0.451, 7.477, 23.214], [3.961, 9.982, 20.799], [5.701, 5.702, 20.643], [9.096, 9.613, 18.868], [0.452, 8.913, 24.74], [7.451, 6.108, 24.68], [0.309, 1.927, 21.102], [2.201, 4.815, 24.312], [7.45, 2.229, 23.214], [9.303, 4.243, 19.062], [0.533, 7.092, 17.496], [0.452, 2.229, 23.213], [5.701, 3.349, 22.918], [9.304, 1.7, 18.883], [6.318, 1.534, 18.782], [3.416, 0.393, 16.84], [5.704, 0.823, 22.732], [9.201, 4.814, 24.313], [0.449, 0.854, 24.684], [8.553, 2.102, 14.377], [6.91, 9.554, 14.954], [5.59, 4.1, 19.242], [2.35, 7.026, 19.203], [7.559, 3.22, 16.977], [2.052, 0.031, 16.023], [10.129, 6.659, 14.888], [1.846, 1.688, 19.087], [3.908, 3.304, 19.4], [8.375, 7.16, 13.559], [5.589, 1.52, 16.603], [7.138, 8.028, 15.524], [0.204, 4.804, 14.195], [9.1, 7.142, 19.228], [8.054, 3.582, 15.32], [7.484, 0.252, 16.462], [1.708, 5.046, 14.597], [4.629, 7.379, 12.352], [2.195, 9.448, 19.038], [5.7, 7.038, 19.126], [0.355, 3.468, 12.948], [4.073, 2.715, 17.887], [0.316, 7.804, 16.029], [9.834, 3.988, 15.518], [6.504, 8.906, 13.146], [6.025, 3.021, 14.859], [5.424, 10.277, 15.206]]}, "structure_after_r2SCAN": {"cell_angstrom": [10.5, 10.5, 30.0], "elements": "O Si O O O O O O O O O O O Si Si Si O O Si Si O O O O Si Si O Si Si O Si O Si O O O O Si O Si Si O O O Si O O O O O Si O O O O O O O Si O Si O Si O O Si Si Si Si O O O O Hf O O O Hf O O O Hf O O Hf O O Hf Hf O O Hf O O O O Hf O O O O Hf Hf O Hf O Hf Hf O Hf O O O Hf O O Hf O O Hf O O O Hf Hf O Hf O O O O Hf Hf O O Hf O O O O O Hf O O V O O O V O O V Y Y O V O V O O O O O O O V O O O O", "tags": "10011000111011110011001000001110011011000111110101101001111000011100110012112122211122112221111112212122222121121222112122112111221221122111222111111111111111111111111111", "positions_angstrom": [[2.235, 0.544, 14.368], [8.002, 7.991, 6.145], [7.133, 3.147, 7.516], [7.958, 6.52, 9.599], [1.027, 6.916, 10.546], [8.863, 3.274, 5.608], [6.727, 7.056, 5.759], [1.797, 2.548, 8.595], [9.969, 8.036, 12.52], [5.183, 9.483, 10.814], [3.239, 7.979, 9.868], [3.029, 1.208, 6.681], [8.618, 9.903, 14.164], [3.284, 0.828, 13.148], [7.408, 2.207, 11.423], [5.152, 8.898, 12.342], [7.755, 9.486, 5.484], [6.931, 1.698, 5.26], [4.617, 5.795, 11.806], [0.926, 0.5, 11.538], [6.109, 5.636, 7.892], [7.339, 0.576, 7.62], [0.119, 3.846, 10.231], [2.779, 5.827, 8.497], [5.842, 5.8, 6.304], [6.678, 1.872, 8.387], [9.803, 2.257, 8.064], [6.895, 0.259, 6.061], [4.558, 8.799, 9.479], [9.774, 5.41, 12.529], [9.967, 4.012, 11.721], [10.271, 7.116, 8.276], [10.006, 3.238, 6.746], [10.456, 0.656, 12.821], [4.865, 4.728, 13.016], [5.298, 10.439, 6.063], [5.773, 5.627, 10.643], [5.287, 3.19, 13.424], [10.113, 4.796, 7.192], [2.876, 5.554, 6.897], [8.895, 7.682, 8.935], [7.13, 1.974, 9.879], [6.047, 2.654, 12.112], [2.389, 1.125, 11.842], [0.174, 8.204, 11.114], [7.943, 0.83, 12.061], [8.03, 8.326, 7.73], [3.19, 5.59, 11.074], [1.516, 6.285, 6.312], [9.829, 8.791, 16.221], [8.942, 0.739, 13.33], [4.183, 9.732, 8.229], [4.025, 2.181, 13.591], [0.881, 2.665, 6.096], [4.234, 6.1, 6.174], [9.454, 8.634, 10.086], [4.138, 9.963, 13.031], [1.189, 9.464, 11.167], [2.495, 6.552, 9.948], [3.01, 3.944, 6.704], [10.464, 6.344, 6.853], [6.355, 4.455, 5.489], [4.367, 0.51, 7.267], [8.502, 3.359, 11.612], [0.222, 1.242, 10.294], [6.366, 6.345, 9.309], [2.219, 2.569, 7.015], [7.271, 3.165, 5.904], [0.347, 2.5, 9.315], [5.707, 7.779, 9.043], [9.401, 7.14, 5.846], [5.075, 1.674, 8.169], [7.629, 9.593, 20.717], [9.366, 9.782, 24.192], [5.852, 9.264, 18.914], [0.527, 9.593, 20.604], [5.866, 8.318, 22.799], [9.377, 5.445, 20.484], [2.366, 0.541, 22.612], [2.367, 3.066, 22.8], [7.617, 0.575, 24.568], [7.54, 8.056, 19.358], [7.688, 1.692, 20.876], [7.8, 4.929, 14.571], [7.616, 7.2, 23.088], [4.115, 5.826, 24.56], [4.104, 4.407, 20.827], [2.292, 0.184, 20.403], [2.367, 9.783, 24.193], [4.118, 8.634, 24.62], [9.364, 0.536, 22.609], [5.937, 0.283, 20.338], [2.458, 3.974, 19.055], [0.755, 0.595, 16.64], [0.654, 4.362, 20.774], [7.554, 6.905, 20.992], [7.643, 2.943, 19.113], [4.117, 0.576, 24.564], [2.367, 8.316, 22.801], [1.961, 8.613, 15.652], [5.867, 5.792, 22.607], [2.403, 5.464, 20.553], [4.116, 1.951, 23.093], [9.366, 3.061, 22.804], [5.867, 4.535, 24.189], [7.613, 3.386, 24.619], [4.115, 7.202, 23.09], [0.653, 2.879, 19.364], [7.615, 8.634, 24.615], [9.382, 0.093, 17.167], [4.24, 1.759, 20.591], [0.618, 3.383, 24.619], [7.626, 4.399, 20.623], [5.867, 9.784, 24.192], [9.368, 8.313, 22.801], [0.614, 5.824, 24.569], [9.334, 0.248, 20.504], [4.171, 6.959, 20.998], [9.37, 5.785, 22.608], [4.132, 8.159, 19.378], [2.361, 5.79, 22.61], [4.117, 3.385, 24.618], [0.647, 6.882, 20.933], [0.706, 7.965, 19.246], [0.616, 7.196, 23.094], [4.129, 9.71, 20.695], [5.851, 5.451, 20.522], [9.258, 9.376, 18.748], [0.617, 8.632, 24.62], [7.616, 5.827, 24.56], [0.468, 1.666, 20.978], [2.366, 4.534, 24.192], [7.615, 1.948, 23.094], [9.454, 4.005, 18.956], [0.719, 6.935, 17.378], [0.617, 1.948, 23.093], [5.866, 3.068, 22.798], [9.444, 1.463, 18.775], [6.433, 1.317, 18.686], [3.538, 0.251, 16.716], [5.869, 0.542, 22.611], [9.367, 4.533, 24.192], [0.614, 0.573, 24.564], [8.605, 2.009, 14.311], [7.015, 9.412, 14.91], [5.728, 3.86, 19.15], [2.502, 6.799, 19.098], [7.654, 3.083, 16.916], [2.165, -0.131, 15.936], [10.262, 6.478, 14.813], [2.069, 1.491, 19.009], [4.032, 3.06, 19.301], [8.478, 7.036, 13.531], [5.714, 1.394, 16.502], [7.276, 7.886, 15.476], [0.313, 4.664, 14.18], [9.275, 6.9, 19.112], [8.146, 3.473, 15.272], [7.61, 0.126, 16.383], [1.817, 4.861, 14.611], [4.664, 7.33, 12.363], [2.364, 9.228, 18.919], [5.872, 6.788, 19.006], [0.433, 3.381, 12.889], [4.207, 2.552, 17.761], [0.485, 7.635, 15.912], [9.932, 3.829, 15.482], [6.589, 8.806, 13.106], [6.114, 2.942, 14.802], [5.525, 10.104, 15.193]]}, "run_times": ["melt and quench of 2 cells with the learned potential PET-MAD, 64 runs (170 atoms): 2,615 to 6,395 s each on 4 vCPUs (AMD EPYC, Intel Xeon).", "r²SCAN relaxation, 128 runs (170 atoms): 99 to 728 s each on 16 vCPUs (AMD EPYC, Intel Xeon).", "HSE06 single point, 4 runs (170 atoms): 606 to 1,028 s each on 16 vCPUs (AMD EPYC, Intel Xeon)."]}